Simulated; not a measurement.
{"formula": "MgPt6Sb", "space_group": "P4/mmm", "property": "electric field gradients and quadrupole couplings", "method": {"name": "r²SCAN", "program": "dft", "known_error": "These runs use's own PAW data, which differ from the ground state's."}, "notes": ["The gradients are for atoms at rest. Vzz is the tensor's principal value of largest size. A coupling is the size of eQVzz/h, for the isotope's tabulated quadrupole moment Q (Stone, IAEA, INDC(NDS)-0833, 2021). A site's number counts its element's sites in the structure's order.", "Spin–orbit coupling is left out, which can move the gradients at and beside Pt and Sb. In our tests it moved some heavy elements' by next to nothing, and Bi's in Bi₂Se₃ by over half."], "caution": "Some of these results are doubtful; see the notes after them.", "values": {"sites": {"Mg": {"Vzz_1e21_V_per_m2": -0.02}, "Pt1": {"Vzz_1e21_V_per_m2": -4.99, "asymmetry": 0.0, "Vzz_axis": "along c"}, "Pt2": {"Vzz_1e21_V_per_m2": -21.7, "asymmetry": 0.0, "Vzz_axis": "along c"}, "Pt3": {"Vzz_1e21_V_per_m2": -12.7, "asymmetry": 0.0, "Vzz_axis": "at right angles to c"}, "Sb": {"Vzz_1e21_V_per_m2": 2.98, "asymmetry": 0.0, "isotope": "121Sb", "quadrupole_coupling_size_MHz": 39.2, "highest_NQR_line_MHz": 11.7}}}, "structure": {"cell": {"a": 3.974, "c": 8.018}, "sites": [["Mg", "1a", 0, 0, 0], ["Pt", "1c", 0.5, 0.5, 0], ["Pt", "1d", 0.5, 0.5, 0.5], ["Pt", "4i", 0, 0.5, 0.2426], ["Sb", "1b", 0, 0, 0.5]], "relaxed_in": "r²SCAN", "starting_structure": "a calculated one from the Alexandria database"}, "ground_state": {"method": "r²SCAN", "program": "dft", "energy_above_hull_meV_per_atom": 28, "magnetic_order": "none"}, "notes_on_the_results": {"notes": ["By Löwdin's projections in the DFT code, Pt1's d orbitals hold 9.09 electrons, and dxy + dx²−y² − (dxz + dyz)/2 − dz² is +0.15, with z along the axis of Vzz; Pt2's d orbitals hold 9.09 electrons, and dxy + dx²−y² − (dxz + dyz)/2 − dz² is −0.01, with z along the axis of Vzz; Pt3's d orbitals hold 9.09 electrons, and dxy + dx²−y² − (dxz + dyz)/2 − dz² is +0.08, with z along the axis of Vzz. These counts move charge from anions to cations, so they compare only between sites with like neighbours, and to about 0.03 electron. A positive imbalance makes Vzz more positive, but uneven p orbitals, which aren't counted, often outweigh it.", "The gradient at Pt1, Pt2 and Pt3 is what is left of large parts that cancel.", "At Mg and Sb, a coarser mesh of k-points may change the gradient by up to a quarter, or by 0.04 × 10²¹ V/m² where it is small.", "We haven't compared a gradient at Pt1, Pt2 and Pt3 with measurement, so the known error doesn't cover it.", "At Mg the asymmetry comes out as 0.00, and 25Mg's coupling and highest NQR line as 0.084 and 0.025 MHz. Only Vzz is given as a value, and it shows only that the gradient is near zero, since in a metal so small a one may be mostly the k-mesh's noise."]}, "run_times": {"this_property": ["r²SCAN single point with electric field gradients (8 atoms, 3,150 k-points): 47 s on 4 vCPUs (Intel Xeon).", "r²SCAN single point with electric field gradients on a coarser k-mesh as a check (8 atoms, 1,440 k-points): 67 s on 4 vCPUs (Intel Xeon).", "r²SCAN single point (8 atoms, 648 k-points): 41 s on 4 vCPUs (Intel Xeon).", "Together these used 10 vCPU-minutes."]}}